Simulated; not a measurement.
{"formula": "Ge5Te4S", "space_group": "Imm2", "property": "second-order optical susceptibility", "method": {"name": "r²SCAN perturbation theory to third order, for the electrons at low frequency with the ions held, on the structure from r²SCAN+rVV10", "program": "The DFT code, with our own scripts for the figures over directions", "known_error": "The error of these figures isn't known, since our tests against measurement counted no such run."}, "notes": ["The response has local fields but no excitons, and keeps r²SCAN's own gap, which is about 0.5 eV on its k-mesh, though a mesh can miss the band edges.", "The values leave out spin–orbit coupling."], "caution": "Some of these results are doubtful; see the notes after them.", "structure": {"cell": {"a": 4.07, "b": 29.217, "c": 4.345}, "sites": [["Ge", "2a", 0, 0, 0], ["Ge", "4d", 0, 0.2, 0.0633], ["Ge", "4d", 0, 0.4055, 0.0676], ["Te", "4d", 0, 0.099, 0.1328], ["Te", "4d", 0, 0.3021, 0.1307], ["S", "2b", 0, 0.5, 0.1501]], "relaxed_in": "r²SCAN+rVV10", "starting_structure": "a calculated one from the Alexandria database"}, "values": {"powder_d_pm_per_V": null, "largest_d_with_pump_and_harmonic_polarised_alike_pm_per_V": null}, "ground_state": {"method": "r²SCAN+rVV10", "program": "dft", "energy_above_hull_meV_per_atom": 73, "magnetic_order": "none"}, "notes_on_the_results": {"notes": ["This run failed a check, so its figures are only in these notes, as calculated, and aren't given as values. In r²SCAN+rVV10 the least direct gap is only 0.45 eV, under our limit of 0.7 eV, below which a response of third order depends strongly on the gap, and may not be converged.", "d = χ⁽²⁾/2 in pm/V, with x, y and z along a, b and c: d₃₁ = +2158, d₃₃ = +891, d₃₂ = −378, and symmetry gives the rest.", "Kurtz and Perry's root mean square over orientations, as for a powder, is 1500 pm/V. With the pump and its harmonic polarised alike, d reaches 2683 pm/V, at θ = 52° from z and φ = 0° from x.", "The electrons' refractive index at low frequency is 5.963 for light polarised along a, 7.050 along b and 5.519 along c. Miller's ratio, the powder's d over the cube of the mean susceptibility of 37.6, is 0.028 pm/V. The run bounds its own numerical error at 4.19 pm/V in an entry of d.", "A vibration at Γ is imaginary, at 68i cm⁻¹, so in r²SCAN+rVV10 the crystal would distort, unless zero-point motion or heat holds it. The values are for the structure as it stands.", "The remaining notes are on the crystal's structure and ground state.", "In r²SCAN+rVV10, a gap as narrow as this crystal's is often half the real one, or less."]}, "run_times": {"this_property": ["r²SCAN DFPT Raman tensors and χ⁽²⁾ with their ground state (10 atoms, 49 k-points, 576-point k-mesh for the density and further k-points of its own for the field's response): 2.1 h on 16 vCPUs (AMD EPYC)."]}}